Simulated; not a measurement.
{"formula": "Ce5AmN6", "space_group": "C2/m", "property": "magnetic ground state among collinear orders", "method": {"name": "r²SCAN", "program": "dft", "known_error": "On compounds of Ce, Yb and the actinides in our tests, it told rightly whether a magnet has a net moment or is an antiferromagnet in 29 of 41, and gave moments to 30 of 43 that have no magnetic order."}, "notes": ["The moments are spins alone, and a site's is that within a sphere whose radius is about 0.4 of its atom's shortest bond.", "A label such as Ce1 counts that element's sites, in the structure's order.", "The values with spin–orbit coupling rest on a further run, with no atom moved and the spins started along c. All the others leave it out.", "Nearly all the compounds of Am from which the hull is built are copies of like elements' compounds, so a missing competing phase is likelier than usual.", "r²SCAN leaves the 4f electron of trivalent Ce at the Fermi level, which can make an insulator a metal. A partly filled 4f shell has several states in r²SCAN, and a calculation can end in one that is up to 0.1 eV per atom above the lowest.", "A partly filled 5f shell has several states in r²SCAN, and a calculation can end in one that is up to 0.1 eV per atom above the lowest, with another gap and another ranking of the magnetic orders. In our tests, r²SCAN's volumes for metals with moments on americium ran from 4 to 15% too large. In our tests against measurement, r²SCAN bound trivalent americium too weakly, by about 0.8 eV for each Am atom, and tetravalent by 0.4. So it can make americium divalent where it really isn't.", "The moments on americium are the spins alone, without the orbital moment. In trivalent americium, the usual kind, the orbital moment cancels the spin, so americium may really have no moment.", "DFT can miss strong correlation in the 5f bands of americium, so the real states at the Fermi level may be quite different.", "r²SCAN can give a metal moments that are too large, or that the real one lacks, and can choose the wrong order.", "The moment on Ce is the spin alone, without the orbital moment, which opposes the spin and is usually larger."], "caution": "Some of these results are doubtful; see the notes after them.", "values": {"magnetic_order": "antiferromagnetic", "kind_of_order_is_decided_in_this_method": true, "net_moment_μB_per_formula_unit": 0.0, "site_moments_μB": {"Ce1": [0.49, -0.49], "Ce2": [0.48, -0.48], "Ce3": [0.51, -0.51], "Am": [5.81, -5.81], "N1": [0.09, -0.09, 0.04, -0.04], "N2": [0.09, -0.09, 0.04, -0.04]}, "with_spin_orbit": {"sizes_of_spin_moments_μB": {"Ce": 0.48, "Am": 5.55}}, "without_it_on_the_same_k_points": {"sizes_of_spin_moments_μB": {"Ce": 0.5, "Am": 5.81}}, "list_of_orders": [{"order": "the ground state's order (spins opposed in 1/4 of the Am–Am pairs at 6.20 Å, all at 7.16 Å and none of the Ce1–Ce2 pairs at 3.58 Å)", "energy_meV_per_magnetic_atom": -5.2}, {"order": "spins opposed in 3/4 of the Am–Am pairs at 6.20 Å, none at 7.16 Å and 1/3 of the Ce1–Ce2 pairs at 3.58 Å", "energy_meV_per_magnetic_atom": -3.2}, {"order": "parallel spins", "energy_meV_per_magnetic_atom": 0}]}, "structure": {"cell": {"a": 6.199, "b": 10.735, "c": 6.212, "beta": 109.42}, "sites": [["Ce", "2a", 0, 0, 0], ["Ce", "4g", 0, 0.334, 0], ["Ce", "4h", 0, 0.1669, 0.5], ["Am", "2d", 0, 0.5, 0.5], ["N", "4i", 0.2434, 0, 0.7523], ["N", "8j", 0.2547, 0.3298, 0.7534]], "relaxed_in": "r²SCAN", "starting_structure": "a guess, made by putting other elements into another crystal's structure, with its cell estimated from like compounds, by learned potentials and a fit to DFT's volumes"}, "ground_state": {"method": "r²SCAN", "program": "dft", "energy_above_hull_meV_per_atom": 2}, "notes_on_the_results": {"notes": ["By their coarse meshes of k-points, the list's energies can be several meV off.", "Am spins are opposed in 1/4 of the Am–Am pairs at 6.20 Å and in all at 7.17 Å. Ce spins are parallel out to 3.58 Å, and opposed in 2/5 of the Ce3–Ce3 pairs at 6.20 Å and in 4/7 at 7.16 Å. That leaves out the Ce atoms with smaller moments. The spins form alternating (001) layers, 5.9 Å apart.", "This is the lowest state found from 46 collinear starts. The list's distances and energies, per magnetic atom, are from rougher runs with fewer k-points, on the structure relaxed from parallel spins. With the two compared states relaxed and with the full k-points, this state lies 6.5 meV per magnetic atom below parallel spins. The list leaves out further states, from +3.4 up. The atoms that count as magnetic here are 2/5 of the Ce and all of the Am.", "In its magnetic order, a distortion shifts atoms by up to 0.01 Å, which is averaged out in the structure that is given."]}}